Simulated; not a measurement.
{"formula": "Ca2Pd4SnGe3", "space_group": "P-4m2", "property": "orbital make-up of the electronic states", "method": {"name": "r²SCAN, with Löwdin's projections of the states", "program": "our DFT code", "known_error": "In our tests on 61 crystals, our DFT code and VASP agreed within 0.05 eV on a centre and 1 point on a share nine times in ten, but another choice of orbitals often changes a share by 10 to 60% of itself, and typically moves a centre by 0.1 eV, or by 0.3 for an early metal's d and 0.7 for a metal's p."}, "notes": ["Our DFT code projects the states on free atoms' orbitals, made orthogonal by Löwdin's method, and our own script averages over energy, so counts and shares are approximate.", "A shell's centre is the mean energy of the middle 80% of its filled states, over all its element's atoms, and its marks are the means around their 10% and 90% points. Its count includes its share of the bonds, so a formally empty shell has one too.", "Energies are from the Fermi level, and states are counted down to −12 eV, or −17 for Sn 5s, Sn 5p, Ge 4s and Ge 4p. A shell may have gaps between its marks, so its centre is a mean and needn't be a level. Weight in a distant band can pull a mark far out, and the centre too.", "Densities of states are of both spins, and are converged to about 5%, except beside narrow peaks and in dips. Those at the Fermi level are averaged over about 0.1 eV, so beside a steep edge they take in its tail.", "The rest of the states lies in shells that aren't named, such as most elements' outer s, or in no orbital, as between the atoms. Most metals' empty p shells aren't projected on, so their neighbours' counts and shares take in part of that weight.", "The empty d shell of Ca is projected on for the shares, and not for the counts.", "The d shell of Ca is wide enough to take in part of the neighbours' states, so its weight at the Fermi level can be too high.", "These states are calculated without spin–orbit coupling, which would split Sn 5p."], "structure": {"cell": {"a": 4.302, "c": 10.575}, "sites": [["Ca", "2g", 0, 0.5, 0.2417], ["Pd", "1a", 0, 0, 0], ["Pd", "1b", 0.5, 0.5, 0], ["Pd", "2g", 0, 0.5, 0.6462], ["Sn", "1c", 0.5, 0.5, 0.5], ["Ge", "1d", 0, 0, 0.5], ["Ge", "2g", 0, 0.5, 0.8777]], "relaxed_in": "r²SCAN", "starting_structure": "a calculated one from the Alexandria database"}, "values": {"filled_shells": {"Pd 4d": {"electrons_per_atom": 9.3, "centre_eV": -3.6, "lower_mark_eV": -5.1, "upper_mark_eV": -2.0}, "Sn 5s": {"electrons_per_atom": 1.4, "centre_eV": -7.66, "lower_mark_eV": -10.5, "upper_mark_eV": -1.8}, "Sn 5p": {"electrons_per_atom": 2.8, "centre_eV": -3.32, "lower_mark_eV": -7.6, "upper_mark_eV": -0.5}, "Ge 4s": {"electrons_per_atom": 1.5, "centre_eV": -8.83, "lower_mark_eV": -10.3, "upper_mark_eV": -2.6}, "Ge 4p": {"electrons_per_atom": 3.1, "centre_eV": -3.2, "lower_mark_eV": -5.6, "upper_mark_eV": -0.5}}, "states_at_the_fermi_level_per_eV_per_atom": 0.42, "mean_states_per_eV_per_atom_in_ranges_from_the_fermi_level": {"−1.5 to 0 eV": 0.46, "−0.3 to 0 eV": 0.47, "0 to 0.3 eV": 0.41, "0 to 1.5 eV": 0.39}, "shares_at_the_fermi_level_percent": {"Ge 4p": 37, "Pd 4d": 25, "Ca 3d": 16, "Sn 5p": 9, "Ge 4s": 3, "Sn 5s": 2, "the rest": 8}, "states_at_the_fermi_level_per_eV_per_atom_of_its_element": {"Ca 3d": 0.34, "Pd 4d": 0.26, "Sn 5s": 0.07, "Sn 5p": 0.36, "Ge 4s": 0.041, "Ge 4p": 0.51}}, "ground_state": {"method": "r²SCAN", "program": "our DFT code", "energy_above_hull_meV_per_atom": 30, "magnetic_order": "none"}, "notes_on_the_results": {"notes": ["Within 1.5 eV of the Fermi level the density of states, per eV and atom and averaged over about 0.1 eV, is highest (0.58) at −0.55 eV. Within 1.5 eV of the Fermi level it is lowest (0.31) at +1.45 eV."]}, "run_times": {"this_property": ["Our DFT code, r²SCAN single point with density of states, 2 runs (10 atoms, 256 k-points, 1,575-point k-mesh for the density of states): 29 to 32 s each on 16 vCPUs (AMD EPYC).", "Of these, the runs added for the analysis of the shells (methods run: r²SCAN) used 8.5 vCPU-minutes.", "Of these, the runs added for the analysis of the Fermi level (methods run: r²SCAN) used 7.7 vCPU-minutes.", "A calculation may also rest on runs that weren't added for it."]}}